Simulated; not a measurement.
{"subject": "Segregation of Ni to the coincidence interface of Ru(0001) with Ta-terminated WC-type TaN(0001)", "series": ["Guests at the coincidence interface of Ru(0001) with Ta-terminated WC-type TaN(0001), in which the guest changes", "Ni at the interfaces of Ru (hcp), in which the other material or the faces that meet changes"], "method": "Plane-wave PAW r²SCAN, at a cutoff of 510 eV, with no spin–orbit coupling, zero-point energy or entropy. The periodic cell has 187 sites and one guest for every 1.01 nm² of the interface, 10.8 Å from its images. Its size is fixed, and its second interface, whose atoms are held, is 13.0 Å away across the Ru. The learned potential PET-MAD proposed forms at the interface from 27 starts. r²SCAN relaxed 6 of those forms, mostly the likeliest to be lowest. The perfect crystal, in a cell of 96 sites, was searched likewise. The starts had the guest both on sites and in holes, and an atom that it replaces goes to the perfect crystal. A guest beside a vacancy wasn't tried, and a large one may lie lower there. Nor was it tried on the sites of the TaN or inside that, where it may lie lower. Relaxations ran to 0.015 eV/Å, looser than the program's default, on 4 k-points with a Gaussian smearing of 0.25 eV. Each energy is a single point on 25 k-points, at a smearing of 0.15 eV, with a search for lower electronic states, extrapolated to no smearing. In those the program solves a few k-points and interpolates to the rest, which isn't its default, and the search's trials take a coarser mesh. The other cells' meshes are about as dense. The other methods are such single points on r²SCAN's lowest structures, scaled to their own volume of Ru: PBEsol (480 eV, lengths × 0.9954) and RPBE (480 eV, lengths × 1.0116). Neighbours are an element's atoms up to 1.25 times as far as its nearest. A segregation energy is a form's energy less that of the guest's lowest form in the perfect crystal, so a negative one means that the interface binds it. Whether the guest would dissolve or precipitate isn't tested.", "known_errors": "In our tests on 6 cases at interfaces, twice the area moved the lowest segregation energy by 0.04 eV on average (8% of the mean size, and at most 0.11 eV), and the change in the work of separation by 0.07 eV on average (8% of the mean size, and at most 0.18 eV). Harder searches on other potentials found a form over 0.05 eV lower, in the bulk or at the interface, in none of 20 random cases, and on the faces in 4 of 20. None of those tests had a compound wire or SiO2. ", "lab_check": "Too few measurements could be compared to pass or fail our segregation energies at interfaces. Against the only one, a loosely measured enthalpy at Al's interface with Al₂O₃, r²SCAN bound the guest too weakly, by 57% of the measured size.", "clean_interface": {"method": "r²SCAN", "surface_cells_of_wire_and_partner": [16, 13], "angle_between_their_shortest_lattice_vectors_deg": 13.9, "wire_strain_percent": 0, "partner_principal_strains_percent": [2.2, 2.2], "wire_thickness_A": 13.0, "partner_thickness_A": 10.9, "wire_atoms_in_a_full_layer": 16, "wire_atoms_added_at_the_interface": 0, "wires_outer_layers": [{"atoms": 16, "spacing_from_the_partners_first_layer_A": 2.29}], "pairs_across_the_interface": {"Ru-N": {"shortest_A": 3.73}, "Ru-Ta": {"shortest_A": 2.5, "within_3.79_A": {"pairs_per_nm2": 53.3, "mean_A": 3.03}}}, "work_of_separation_J_m2": 5.61, "work_of_parting_one_layer_within_the_wire_J_m2": 4.87, "found_by": "learned potentials' searches over translations and the number of the wire's atoms, with the lowest forms relaxed in r²SCAN. The orientation and termination were chosen, and the interface was kept sharp."}, "in_the_perfect_crystal": [{"form": "in place of Ru", "r²SCAN": {"site_without_the_guest": {"neighbours": "12 Ru at a mean 2.67 Å", "Voronoi_volume_A3": 13.5}, "guest_to_neighbours_A": {"Ru": [2.63, 2.63, 2.63, 2.63, 2.63, 2.63, 2.69, 2.69, 2.69, 2.69, 2.69, 2.7]}, "guest_Voronoi_volume_A3": 13.3, "largest_move_of_the_host_A": 0.02, "guest_Bader_charge_e": 0.02, "guest_Hirshfeld_moment_muB": 0.0}, "PBEsol": {"guest_Hirshfeld_moment_muB": 0.0}, "RPBE": {"guest_Hirshfeld_moment_muB": 0.0}}], "at_the_interface": [{"form": "in place of Ru, 1.2 Å from the plane", "such_places_per_nm2": 2.96, "r²SCAN": {"site_without_the_guest": {"neighbours": "1 Ta at a mean 2.50 Å and 9 Ru at a mean 2.66 Å", "Voronoi_volume_A3": 14.2}, "guest_to_neighbours_A": {"Ta": [2.45], "Ru": [2.5, 2.52, 2.53, 2.59, 2.6, 2.63, 2.64, 2.68, 2.69]}, "guest_Voronoi_volume_A3": 13.2, "largest_move_of_the_host_A": 0.2, "guest_Bader_charge_e": -0.23, "guest_Hirshfeld_moment_muB": 0.0, "segregation_energy_eV": -0.73}, "PBEsol": {"guest_Hirshfeld_moment_muB": 0.0}, "RPBE": {"guest_Hirshfeld_moment_muB": 0.0}}, {"form": "in place of Ru, 1.1 Å from the plane", "such_places_per_nm2": 2.96, "r²SCAN": {"site_without_the_guest": {"neighbours": "9 Ru at a mean 2.68 Å and 3 Ta at a mean 2.88 Å", "Voronoi_volume_A3": 14.3}, "guest_to_neighbours_A": {"Ru": [2.6, 2.61, 2.61, 2.62, 2.64, 2.66, 2.67, 2.72, 2.86], "Ta": [2.71, 2.75, 3.06]}, "guest_Voronoi_volume_A3": 13.9, "largest_move_of_the_host_A": 0.08, "guest_Bader_charge_e": -0.2, "guest_Hirshfeld_moment_muB": 0.0, "segregation_energy_eV": -0.32}}, {"form": "in place of Ru, 1.2 Å from the plane", "such_places_per_nm2": 2.96, "r²SCAN": {"site_without_the_guest": {"neighbours": "2 Ta at a mean 2.83 Å and 9 Ru at a mean 2.68 Å", "Voronoi_volume_A3": 14.3}, "guest_to_neighbours_A": {"Ta": [2.51], "Ru": [2.57, 2.58, 2.58, 2.62, 2.65, 2.66, 2.71, 2.77, 2.79]}, "guest_Voronoi_volume_A3": 14.0, "largest_move_of_the_host_A": 0.06, "guest_Bader_charge_e": -0.19, "guest_Hirshfeld_moment_muB": 0.0, "segregation_energy_eV": -0.3}}, {"form": "in place of Ru, 1.1 Å from the plane (the roomiest site)", "such_places_per_nm2": 2.96, "r²SCAN": {"site_without_the_guest": {"neighbours": "3 Ta at a mean 2.90 Å and 9 Ru at a mean 2.70 Å", "Voronoi_volume_A3": 14.5}, "guest_to_neighbours_A": {"Ta": [2.58, 2.84, 3.21], "Ru": [2.6, 2.61, 2.66, 2.69, 2.7, 2.7, 2.73, 2.75, 2.77]}, "guest_Voronoi_volume_A3": 14.3, "largest_move_of_the_host_A": 0.05, "guest_Bader_charge_e": -0.21, "guest_Hirshfeld_moment_muB": 0.0, "segregation_energy_eV": -0.28}}, {"form": "in place of Ru, 1.1 Å from the plane", "such_places_per_nm2": 2.96, "r²SCAN": {"site_without_the_guest": {"neighbours": "3 Ta at a mean 2.89 Å and 9 Ru at a mean 2.70 Å", "Voronoi_volume_A3": 14.5}, "guest_to_neighbours_A": {"Ta": [2.56, 2.84, 3.16], "Ru": [2.59, 2.63, 2.66, 2.66, 2.67, 2.69, 2.74, 2.77, 2.88]}, "guest_Voronoi_volume_A3": 14.3, "largest_move_of_the_host_A": 0.03, "guest_Bader_charge_e": -0.23, "guest_Hirshfeld_moment_muB": 0.0, "segregation_energy_eV": -0.26}}, {"form": "in place of Ru, 3.4 Å from the plane (the tightest site)", "such_places_per_nm2": 0.99, "r²SCAN": {"site_without_the_guest": {"neighbours": "12 Ru at a mean 2.66 Å", "Voronoi_volume_A3": 13.2}, "guest_to_neighbours_A": {"Ru": [2.55, 2.55, 2.55, 2.58, 2.58, 2.58, 2.68, 2.68, 2.69, 2.74, 2.74, 2.74]}, "guest_Voronoi_volume_A3": 12.9, "largest_move_of_the_host_A": 0.07, "guest_Bader_charge_e": 0.03, "guest_Hirshfeld_moment_muB": 0.0, "segregation_energy_eV": -0.2}}], "lowest_form": {"segregation_energy_eV": {"r²SCAN": -0.73, "PBEsol": -0.72, "RPBE": -0.64}, "agreement": "The methods agree on the sign. In r²SCAN, PBEsol and RPBE the interface binds the guest. They span 0.09 eV, or 12% of the largest."}, "cohesion": {"method": "The cell is parted between its two materials by 13 Å of vacuum, with a dipole correction, and relaxed. The change in the work of separation is the guest's energy on the faces less that in its lowest form at the interface (Rice and Wang's measure), so a positive one strengthens it and a negative one embrittles it. This is ideal brittle parting, with no plasticity, and it matters only as far as the guest gathers there. r²SCAN relaxed 5 of the potential's forms on the faces. The two materials stay joined at the cell's second interface.", "lab_check": "This sort missed its lab check, of the sign of a guest's effect on adhesion. With the guest in the lowest form that counted on either face, r²SCAN (in some cases r²SCAN+rVV10) had the right sign in 12 of 13 cases where it lowers a measured adhesion, and in 6 of 11 where it raises one (3 of 11 before we found values on oxides' faces unsound, and stopped counting them). With the guest kept on the wire's face those were 9 of 13 and 9 of 11. Most of the measurements are loose, and a bare face can be far more reactive than a real one.", "doubts": ["Some of these results are doubtful; see the notes after them."], "with_the_guest_on_the_face_of_the_wire": {"form": "in place of Ru, in the outermost plane of the face of Ru", "r²SCAN": {"site_without_the_guest": {"neighbours": "9 Ru at a mean 2.66 Å"}, "guest_to_neighbours_A": {"Ru": [2.56, 2.56, 2.56, 2.68, 2.68, 2.68, 2.68, 2.68, 2.68]}, "largest_move_of_the_host_A": 0.03, "guest_Bader_charge_e": -0.03, "guest_Hirshfeld_moment_muB": 0.0, "change_in_work_function_eV": -0.03, "segregation_energy_eV": -0.41}, "PBEsol": {"guest_Hirshfeld_moment_muB": 0.0}, "RPBE": {"guest_Hirshfeld_moment_muB": 0.0}, "change_in_work_of_separation_eV_per_guest": {"r²SCAN": 0.33, "PBEsol": 0.3, "RPBE": 0.22}}, "with_the_guest_on_the_face_of_the_other_material": {"form": "added, 1.8 Å beyond the outermost plane of the face of TaN", "r²SCAN": {"guest_to_neighbours_A": {"Ta": [2.47, 2.48, 2.48], "N": [3.21]}, "largest_move_of_the_host_A": 0.03, "guest_Bader_charge_e": -0.62, "guest_Hirshfeld_moment_muB": 0.6, "change_in_work_function_eV": -0.32}, "PBEsol": {"guest_Hirshfeld_moment_muB": 0.0}, "RPBE": {"guest_Hirshfeld_moment_muB": 0.0}}, "notes_on_the_results": {"doubts": ["In r²SCAN, on the faces, the cell without the guest is magnetic, which may be an artefact.", "The clean Ru parts more easily within itself, so this isn't where the joint would break, and its own atoms may also gain by staying on the other face."]}}, "structure": {"about": "The lowest form at the interface, relaxed in r²SCAN, in Å, from the guest outwards. The interface is normal to z.", "cell": [[10.817, 0.0, 0.0], [-5.409, 9.368, 0.0], [-5.409, 3.123, 23.869]], "atoms": "Ni 0.00 0.00 0.00; Ta 0.34 -0.08 2.42; Ru -1.35 -0.77 -1.95; Ru 1.34 -0.79 -1.98; Ru 0.02 1.55 -2.00; Ru 1.41 2.17 0.15; Ru 1.25 -2.27 0.24; Ru -2.62 0.08 0.24; Ru -1.17 2.36 0.17; Ru -1.40 -2.27 0.25; Ru 2.68 -0.12 0.19; Ru -2.66 1.61 -1.91; Ru -0.02 -3.13 -1.90; Ru 2.76 1.52 -1.92; Ta -2.59 -0.87 2.54; Ta -1.89 2.03 2.53; Ta -0.46 -3.00 2.53; Ta 1.10 2.90 2.52; Ru -0.01 0.00 -4.06; Ta 3.21 0.74 2.50; Ta 2.42 -2.26 2.51; N -1.35 0.38 3.96; N 1.55 1.14 3.94; N 0.75 -1.76 3.96; Ru -4.02 -0.76 -1.88; Ru 2.69 -3.11 -1.88; Ru 1.39 3.87 -1.91; Ru -2.69 -3.15 -1.87; Ru -1.33 3.93 -1.89; Ru 4.09 -0.79 -1.89; Ru -3.94 2.41 0.27; Ru -4.07 -2.33 0.26; Ru 0.10 4.71 0.24; Ru 4.13 -2.35 0.27; Ru 1.34 -2.34 -4.02; Ru -2.71 0.02 -4.03; Ru -1.37 -2.34 -4.03; Ru 2.71 0.00 -4.04; Ru 1.37 2.34 -4.05; Ru -1.35 2.37 -4.05; N -0.56 3.27 3.98; N -2.16 -2.51 4.00; Ru 2.72 4.57 0.29; Ru -5.36 -0.04 0.27; Ta 0.33 -0.08 5.36; Ru 2.75 -4.61 0.28; N 3.65 -1.02 3.97; Ta -4.73 1.35 2.52; Ta -3.42 -3.66 2.52; Ta -0.99 4.94 2.52; N -4.26 -0.33 3.99; N -3.46 2.55 4.02; Ru -5.36 1.57 -1.89; Ru -4.04 3.93 -1.89; Ta -2.58 -0.82 5.40; Ta -1.76 2.07 5.40; Ta 5.29 -1.53 2.54; Ru 4.05 -2.34 -4.00; N 2.40 4.02 4.00; Ru -4.04 2.36 -4.01; Ru 0.00 -4.68 -4.02; Ta -0.50 -2.97 5.40; Ru 4.07 2.34 -4.01; Ta 1.15 2.80 5.39; N 2.79 -3.93 4.00; Ta -3.89 4.21 2.53; Ta 2.41 -2.24 5.39; Ta 3.23 0.64 5.39; Ru 1.33 -0.77 -6.20; Ru -1.37 -0.78 -6.19; Ru -0.02 1.58 -6.21; Ru 5.43 -3.12 -1.88; Ru 2.71 -4.67 -4.01; Ru 5.42 0.01 -4.01; Ru -0.03 -3.11 -6.18; Ru 2.69 1.58 -6.18; Ru -2.72 1.58 -6.18; N -1.32 0.39 6.83; Ru -6.67 2.28 0.27; N 0.76 -1.76 6.82; N 1.58 1.12 6.83; Ru -5.41 4.67 0.29; Ta -4.67 1.35 5.40; Ta -3.42 -3.69 5.40; Ta -0.93 4.96 5.40; Ru 4.04 -0.76 -6.14; Ru 2.67 -3.11 -6.17; N -2.16 -2.49 6.83; N -0.50 3.27 6.84; N 5.71 -3.21 3.98; N -6.34 1.86 4.00; Ta 5.32 -1.53 5.40; N 3.66 -1.04 6.83; Ta -3.84 4.24 5.40; Ru -6.73 3.88 -1.89; Ta -6.75 3.57 2.53; N -3.41 2.54 6.84; N -4.24 -0.34 6.84; Ru 6.77 -2.34 -4.00; Ru 5.42 -4.68 -4.01; Ta 0.35 -0.09 8.27; N -5.50 4.72 4.02; Ru -0.04 0.01 -8.33; Ru 1.34 -5.44 -6.18; Ru 5.41 1.59 -6.17; Ta -2.56 -0.82 8.27; Ta -1.73 2.06 8.28; Ru 1.28 -2.32 -8.29; Ru 2.68 0.04 -8.29; Ru -2.73 0.00 -8.28; Ru 5.38 -3.12 -6.14; Ru -1.42 -2.36 -8.31; Ru 1.32 2.36 -8.34; Ru -1.40 2.36 -8.33; Ta -0.48 -2.97 8.25; Ta 1.17 2.79 8.27; Ta 2.43 -2.25 8.27; Ta 3.26 0.64 8.27; N -2.58 5.44 6.83; Ru 6.75 -0.78 -6.14; Ru 4.03 -5.45 -6.18; Ta -6.75 3.52 5.40; Ru 3.98 -2.30 -8.23; N 5.74 -3.21 6.84; N -6.32 1.83 6.83; Ru -0.04 -4.67 -8.31; Ru -4.07 2.38 -8.29; Ru 4.06 2.36 -8.30; Ta -4.64 1.34 8.27; Ta -0.91 4.95 8.27; N -1.29 0.36 9.70; Ru 5.41 0.03 -8.23; N 0.79 -1.79 9.67; Ru 2.65 -4.63 -8.30; N 1.62 1.14 9.70; N -5.49 4.72 6.83; Ta -3.82 4.23 8.26; Ta -5.48 -1.53 8.28; Ru 8.12 -4.69 -4.01; N -2.12 -2.52 9.66; N -0.51 3.26 9.70; N 3.69 -1.04 9.70; N -3.41 2.53 9.67; Ru 1.35 -0.66 -10.46; N -4.21 -0.35 9.70; Ru -1.40 -0.79 -10.46; Ru -0.06 1.58 -10.47; Ru 8.09 -3.13 -6.17; Ru 6.74 -5.46 -6.19; Ru 6.72 -2.37 -8.23; Ru -2.71 1.49 -10.46; Ru 5.35 -4.67 -8.28; Ru 2.67 1.61 -10.46; Ru -0.10 -3.12 -10.49; Ru 4.07 -0.68 -10.31; Ta 0.47 -0.14 11.15; Ru 2.61 -2.97 -10.45; Ta -6.73 3.51 8.26; N -2.58 5.42 9.66; Ta -2.50 -0.87 11.15; Ta -1.81 1.99 11.15; Ta -0.43 -3.01 11.12; N -8.41 3.99 6.83; Ta 1.17 2.90 11.15; Ta 3.29 0.70 11.15; Ta 2.47 -2.28 11.15; N -6.29 1.85 9.66; N 5.75 -3.22 9.70; Ru 1.30 -5.40 -10.49; Ru 5.48 1.55 -10.45; Ru 5.25 -3.08 -10.31; N -5.47 4.71 9.64; Ta -4.67 1.33 11.15; Ta -0.97 4.92 11.15; Ru 6.73 -0.86 -10.31; Ru 3.96 -5.43 -10.46; Ta -3.85 4.20 11.12; Ru 8.08 -4.70 -8.29; Ta -5.47 -1.54 11.15; Ru 9.45 -5.46 -6.18; Ta -8.81 5.67 8.27; N -8.38 4.01 9.67; Ta -6.71 3.56 11.12; Ru 6.59 -5.44 -10.46; Ru 7.96 -3.20 -10.45; Ru 9.44 -5.47 -10.49; Ta -8.79 5.71 11.15"}, "run_times": ["relaxations with the learned potential PET-MAD, which propose the guest's sites, 3 runs (96 to 187 atoms): 163 to 305 s each on 16 vCPUs (AMD EPYC).", "r²SCAN relaxation, 3 runs (96 to 97 atoms): 80 to 1,256 s each on 8 vCPUs (AMD EPYC, Intel Xeon).", "r²SCAN single point, with a search for lower electronic states, in the DFT code (96 atoms): 664 s on 8 vCPUs (AMD EPYC).", "r²SCAN single point, with a search for lower electronic states, in the DFT code, 2 runs (96 to 187 atoms): 746 to 2,595 s each on 16 vCPUs (AMD EPYC, Intel Xeon).", "PBEsol stresses of the perfect crystal, for its lattice, in the DFT code (2 atoms): 13 s on 16 vCPUs (AMD EPYC).", "PBEsol single point, with a search for lower electronic states, in the DFT code, 2 runs (96 atoms): 578 to 642 s each on 8 vCPUs (AMD EPYC).", "RPBE stresses of the perfect crystal, for its lattice, in the DFT code (2 atoms): 13 s on 16 vCPUs (AMD EPYC).", "RPBE single point, with a search for lower electronic states, in the DFT code, 2 runs (96 atoms): 513 to 588 s each on 8 vCPUs (AMD EPYC).", "r²SCAN relaxation, 2 runs (187 atoms): 483 to 689 s each on 16 vCPUs (AMD EPYC, Intel Xeon).", "r²SCAN relaxation, in which at least one calculation stopped for want of memory, 7 runs: 502 to 1,669 s each on 16 vCPUs (AMD EPYC, AMD EPYC 9755, Intel Xeon).", "r²SCAN relaxation, 6 runs (187 atoms): 788 to 1,152 s each on 32 vCPUs (AMD EPYC 9755).", "r²SCAN single point, with a search for lower electronic states, in the DFT code, 6 runs (187 atoms): 662 to 2,700 s each on 32 vCPUs (AMD EPYC, Intel Xeon).", "PBEsol single point, with a search for lower electronic states, in the DFT code (187 atoms): 4,518 s on 16 vCPUs (Intel Xeon).", "PBEsol single point, with a search for lower electronic states, in the DFT code, 2 runs (187 atoms): 41 to 51 s each on one H200.", "RPBE single point, with a search for lower electronic states, in the DFT code (187 atoms): 1,393 s on 16 vCPUs (Intel Xeon).", "RPBE single point, with a search for lower electronic states, in the DFT code, 2 runs (187 atoms): 46 to 58 s each on one H200.", "r²SCAN relaxation (187 atoms): 22 s on one H200.", "r²SCAN relaxation, 6 runs (187 to 188 atoms): 22 to 114 s each on one H100.", "r²SCAN single point, with a search for lower electronic states, in the DFT code (187 atoms): 308 s on one H200.", "r²SCAN single point, with a search for lower electronic states, in the DFT code, 3 runs (187 to 188 atoms): 102 to 141 s each on one H100.", "PBEsol single point, with a search for lower electronic states, in the DFT code, 2 runs (187 to 188 atoms): 51 to 80 s each on one H100.", "RPBE single point, with a search for lower electronic states, in the DFT code, 2 runs (187 to 188 atoms): 85 to 112 s each on one H100."]}